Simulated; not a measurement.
{"formula": "CaCu6O8", "space_group": "Fm-3m", "property": "shifts of the vibrations at Γ with pressure", "method": {"name": "harmonic modes at Γ, from force constants by displacements in r²SCAN, in cells with 2% less and more volume, with the shape and atoms relaxed, in the same magnetic order", "program": "The DFT code, with our own scripts for the modes and their slopes", "known_error": "In our only test on a metal, Sb, the slope was nearly twice the measured one, while in 14 insulators without moments, half of 62 measured slopes, all under 10 cm⁻¹ per GPa, were met within 0.4."}, "notes": ["Those differ slightly, which adds to the error of any difference between the runs, and can by itself fail a check.", "A Grüneisen parameter is −d ln ν/d ln V, and a slope is that times the frequency over the bulk modulus, both at zero pressure and 0 K.", "In our tests, two codes' Grüneisen parameters differed by up to 0.15 for lines above 170 cm⁻¹, and mostly by up to 0.4 for those from 90 to 150, and none under 90 was compared. For a line near 90 cm⁻¹ that pressure softens fast, they were −5.9 and −4.4.", "In our tests on 20 non-magnetic metals in r²SCAN, 1.5 times the k-points along each axis changed the highest line's Grüneisen parameter by 3% or less in 18, and by 10 and 14% in the other two.", "The magnetic order lowers the symmetry, and so splits some lines. Their means are given.", "The k-points can move a metal's low modes far: in our tests a denser mesh raised one by half in one metal, and made a large imaginary one real in another.", "The remaining notes are on the crystal's structure and ground state.", "Without a U, r²SCAN can turn an insulating oxide or halide with moments into a metal.", "r²SCAN can give a metal moments that are too large, or that the real one lacks, and can choose the wrong order."], "caution": "Some of these results are doubtful; see the notes after them.", "values": {"highest_mode_slope_cm-1_per_GPa": 6.9, "highest_mode_gruneisen_parameter": 1.71, "least_gruneisen_parameter_of_modes_from_50_cm-1": -0.5, "modes": [{"frequency_cm-1": 137, "symmetry": "Eu", "allowed_in": "neither Raman nor infrared", "gruneisen_parameter": -0.5, "slope_cm-1_per_GPa": -0.4, "kinetic_energy_and_motion": "Cu 78%, O 22%"}, {"frequency_cm-1": 149, "symmetry": "T2u", "allowed_in": "neither Raman nor infrared", "gruneisen_parameter": -0.3, "slope_cm-1_per_GPa": -0.3, "kinetic_energy_and_motion": "Cu 93%"}, {"frequency_cm-1": 188, "symmetry": "T1u", "allowed_in": "infrared", "gruneisen_parameter": 0.42, "slope_cm-1_per_GPa": 0.6, "kinetic_energy_and_motion": "Cu 67%, Ca 25%"}, {"frequency_cm-1": 201, "symmetry": "T2u", "allowed_in": "neither Raman nor infrared", "gruneisen_parameter": 0.12, "slope_cm-1_per_GPa": 0.2, "kinetic_energy_and_motion": "Cu 88%"}, {"frequency_cm-1": 241, "symmetry": "T1u", "allowed_in": "infrared", "gruneisen_parameter": 0.81, "slope_cm-1_per_GPa": 1.4, "kinetic_energy_and_motion": "Cu 67%, Ca 27%"}, {"frequency_cm-1": 328, "symmetry": "A2u", "allowed_in": "neither Raman nor infrared", "gruneisen_parameter": 1.79, "slope_cm-1_per_GPa": 4.2, "kinetic_energy_and_motion": "Cu 99%"}, {"frequency_cm-1": 346, "symmetry": "T1u", "allowed_in": "infrared", "gruneisen_parameter": 1.53, "slope_cm-1_per_GPa": 3.8, "kinetic_energy_and_motion": "Cu 70%, Ca 30%"}, {"frequency_cm-1": 385, "symmetry": "T2g", "allowed_in": "Raman", "gruneisen_parameter": 1.44, "slope_cm-1_per_GPa": 4.0, "kinetic_energy_and_motion": "O 100%"}, {"frequency_cm-1": 408, "symmetry": "T1g", "allowed_in": "neither Raman nor infrared", "gruneisen_parameter": 2.28, "slope_cm-1_per_GPa": 6.6, "kinetic_energy_and_motion": "O 100%; stretches Cu–O"}, {"frequency_cm-1": 434, "symmetry": "T2g", "allowed_in": "Raman", "gruneisen_parameter": 1.58, "slope_cm-1_per_GPa": 4.9, "kinetic_energy_and_motion": "O 100%"}, {"frequency_cm-1": 447, "symmetry": "Eg", "allowed_in": "Raman", "gruneisen_parameter": 1.74, "slope_cm-1_per_GPa": 5.5, "kinetic_energy_and_motion": "O 100%; stretches Cu–O"}, {"frequency_cm-1": 480, "symmetry": "A2u", "allowed_in": "neither Raman nor infrared", "gruneisen_parameter": 0.95, "slope_cm-1_per_GPa": 3.2, "kinetic_energy_and_motion": "O 99%"}, {"frequency_cm-1": 491, "symmetry": "T1u", "allowed_in": "infrared", "gruneisen_parameter": 1.23, "slope_cm-1_per_GPa": 4.3, "kinetic_energy_and_motion": "O 77%"}, {"frequency_cm-1": 504, "symmetry": "Eu", "allowed_in": "neither Raman nor infrared", "gruneisen_parameter": 2.11, "slope_cm-1_per_GPa": 7.6, "kinetic_energy_and_motion": "O 78%, Cu 22%; stretches Cu–O"}, {"frequency_cm-1": 550, "symmetry": "T2u", "allowed_in": "neither Raman nor infrared", "gruneisen_parameter": 1.87, "slope_cm-1_per_GPa": 7.3, "kinetic_energy_and_motion": "O 81%, Cu 19%; stretches Cu–O"}, {"frequency_cm-1": 550, "symmetry": "A1g", "allowed_in": "Raman", "gruneisen_parameter": 0.94, "slope_cm-1_per_GPa": 3.7, "kinetic_energy_and_motion": "O 100%"}, {"frequency_cm-1": 570, "symmetry": "T1u", "allowed_in": "infrared", "gruneisen_parameter": 1.71, "slope_cm-1_per_GPa": 6.9, "kinetic_energy_and_motion": "O 86%; stretches Cu–O"}], "bulk_modulus_GPa": 140}, "structure": {"cell": {"a": 9.156}, "sites": [["Ca", "4a", 0, 0, 0], ["Cu", "24d", 0, 0.25, 0.25], ["O", "32f", 0.1458, 0.1458, 0.1458]], "relaxed_in": "r²SCAN", "starting_structure": "a calculated one from the Materials Project"}, "ground_state": {"method": "r²SCAN", "program": "dft", "energy_above_hull_meV_per_atom": 78, "magnetic_order": "ferrimagnetic", "kind_of_order_is_decided_in_this_method": false}, "notes_on_the_results": {"notes": ["If it's really a metal, free electrons largely hide the infrared lines.", "A separate calculation of its harmonic spectrum, by frozen waves, found no imaginary mode at its own wavevectors.", "The remaining notes are on the crystal's structure and ground state.", "The magnetic order is undecided, since the lowest states are too close to rank with confidence.", "In its magnetic order, a distortion strains the crystal by up to 0.5% and shifts atoms by up to 0.03 Å, which is averaged out in the structure that is given."]}, "run_times": {"this_property": ["r²SCAN relaxation in a fixed cell, 5 runs (15 atoms, 8×8×8 k-mesh, spin-polarised): from 25 s (1 step) to 98 s (4 steps) on 16 vCPUs (AMD EPYC), summing to 4.3 min.", "r²SCAN relaxation in a fixed cell (15 atoms, 8×8×8 k-mesh, spin-polarised, 4 steps): 3.3 min on 16 vCPUs (AMD EPYC).", "r²SCAN finite-difference Γ-point phonons with their ground state, 3 runs (15 atoms, 8×8×8 k-mesh, spin-polarised): 22 to 47 min each on 16 vCPUs, summing to 93 min.", "Together these used 27 vCPU-hours."]}}